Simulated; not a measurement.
{"material": "amorphous Si₈₈La₆Ta₆ oxynitride with 22% N", "family": "silicate, aluminate and oxynitride glasses", "design": {"Al": 0, "Mg": 0, "Sr": 0, "La": 6, "Y": 0, "Sc": 0, "Ta": 6, "Ti": 0, "nitrogen": 22}, "nominal_atomic_percent": {"Si": 31.41, "La": 2.14, "Ta": 2.14, "O": 50.16, "N": 14.15}, "method": "A learned potential (a NEP fitted to r²SCAN) cooled 16 melts of about 401 atoms from 4140 K at 7 K/ps in LAMMPS. Anions were kept from pairing in the melts, and any percentage of N in the name is of the anions. The densities and neighbours are the potential's, at 300 K, over the 16 that stayed amorphous. The mean coordination counts the anions around a cation, which lie within 3.2 Å of La, 2.1 Å of Si and 2.6 Å of Ta, or 0.1 Å more for nitrogen. The neighbours are counted in the same way. The rest are means over small cells, which the potential quenched faster. r²SCAN in the DFT code relaxed the atoms without spin, in a cell whose volume the potential had set, and HSE06 was run on the result. A gap lies between a cell's highest filled and lowest empty levels at Γ, so tail and defect states count. The formation energy is from the elements' crystals and O₂ and N₂ molecules, with no correction. The quench is many orders of magnitude faster than any real melt's, and the glass has no hydrogen or pores, so a deposited film may be denser or lighter. This composition may crystallise, unmix or lose nitrogen when it is really melted.", "check_against_measurements": {"summary": "This method's density was compared with 56 measurements on bulk silicate, aluminate and oxynitride glasses, of which 23 were new after the potential's last refit. It was 4% low on average and 11% low at worst, in the only glass with Ta, and a change between two glasses was off by 3.7% (root mean square). Only one glass had Ti, and every one with nitrogen also had Mg, Sr, Sc, Y or La. The number density is the same quantity over the known mean mass, so it has the same errors. No deposited film was compared, and nor was any gap, formation energy or coordination number.", "properties": {"density": {"bar": "met", "least_change_taken_as_resolved": "8%"}, "number density": {"bar": "met", "least_change_taken_as_resolved": "8%"}}}, "density_g_per_cm3": {"mean": 3.062, "standard_error": 0.017}, "atoms_per_nm3": {"mean": 71.79, "standard_error": 0.381}, "mean_coordination": {"mean": 4.215, "standard_error": 0.008}, "formation_energy_ev_per_atom": {"mean": -2.462, "standard_error": 0.013}, "r2scan_gap_ev": {"mean": 2.838, "standard_error": 0.382}, "hse06_gap_ev": {"mean": 3.803, "standard_error": 0.39}, "each_glass_density_g_per_cm3": [2.888, 3.052, 3.12, 3.055, 3.045, 3.001, 3.125, 3.102, 3.114, 3.049, 3.013, 3.046, 3.169, 3.147, 3.047, 3.013], "neighbours": {"La": {"O": {"number": 5.066, "distance_angstrom": 2.6}, "N": {"number": 1.489, "distance_angstrom": 2.631}}, "Si": {"O": {"number": 2.89, "distance_angstrom": 1.634}, "N": {"number": 1.113, "distance_angstrom": 1.73}}, "Ta": {"O": {"number": 2.957, "distance_angstrom": 1.989}, "N": {"number": 2.043, "distance_angstrom": 2.013}}}, "small_cells": {"asked": 6, "relaxed": 6, "with_hse06": 6, "whose_relaxation_ended_early": 0, "with_crystalline_order": 0}, "run_times": ["a learned potential's quench at 7 K/ps in LAMMPS, 4 melts to a run, 4 runs (398 to 403 atoms): 4,111 to 5,719 s each on 4 vCPUs (AMD EPYC).", "a learned potential's quench of 6 small cells in LAMMPS (79 atoms): 276 s on 4 vCPUs (AMD EPYC).", "r²SCAN relaxation, 6 runs (78 to 81 atoms): 21 to 45 s each on 16 vCPUs (AMD EPYC).", "r²SCAN single point, 6 runs (78 to 81 atoms): 6 to 11 s each on 16 vCPUs (AMD EPYC, Intel Xeon).", "HSE06 single point, 6 runs (78 to 81 atoms): 13 to 24 s each on 16 vCPUs (AMD EPYC)."]}